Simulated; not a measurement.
{"formula": "ZrS2", "space_group": "P-3m1", "property": "point defect", "of": {"defect": "S vacancy"}, "method": {"name": "HSE06 supercell at one k-point, with the atoms relaxed from where r²SCAN+rVV10 left them after a search in PBEsol, and corrected for its size, with r²SCAN+rVV10's changes of energy in a larger supercell of 108 atoms", "program": "VASP 6.6.1, with our DFT code for the band gap and the permittivities, and pydefect 0.10.1 for the correction", "known_error": "Seven anion vacancies' levels were 0.5 eV from measured ones on average; those tests had no larger supercell and no relaxation in the hybrid."}, "notes": ["Charges from +2 to 0 were calculated, in a supercell of 54 atoms whose images lie 11.0 Å apart. There, at one mean-value k-point, away from Γ, VASP relaxed five defect structures with PBEsol, and then, with r²SCAN+rVV10, the best at each charge that the defect held. A relaxation stops, often at its first step in the second functional, once it is predicted to gain under 4 meV more in the first or 8 meV in the second, and that gain is counted. One that runs out of steps may have up to 50 meV left. The size correction (after Kumagai and Oba) uses a static permittivity of 6 to 43 by axis.", "The remaining notes are on the crystal's structure and ground state.", "The gap in r²SCAN+rVV10 is typically 20 to 30% too narrow, by our tests."], "caution": "Some of these results are doubtful; see the notes after them.", "values": {"host_band_gap_eV": 1.71, "stable_charges": [2, 1, 0], "further_charges_may_be_stable": true, "transition_levels": [{"charges": "+2/+1", "above_valence_band_eV": null, "below_conduction_band_eV": null}, {"charges": "+1/0", "above_valence_band_eV": null, "below_conduction_band_eV": null}]}, "structure": {"cell": {"a": 3.674, "c": 5.862}, "sites": [["Zr", "1a", 0, 0, 0], ["S", "2d", "1/3", "2/3", 0.2461]], "relaxed_in": "r²SCAN+rVV10", "starting_structure": "a calculated one from the Materials Project"}, "ground_state": {"method": "r²SCAN+rVV10", "program": "our DFT code", "energy_above_hull_meV_per_atom": 0, "magnetic_order": "none"}, "notes_on_the_results": {"notes": ["VASP then relaxed the perfect cell and two of the defect's structures in HSE06, on the same lattice but without dispersion forces. The perfect cell's atoms moved by up to 0.02 Å, which gained 0.05 eV, and the defect's structures were given the same moves beforehand. The valence-band top is the perfect cell's highest level, moved by r²SCAN's step from its k-point to the true top. The gap of 1.71 eV is HSE06's by our DFT code on r²SCAN's structure, plus the 0.04 eV by which relaxing widened it at the cell's k-point.", "A carrier is widely spread in the hybrid. In so small a cell its exchange with itself and the size correction then make its level too deep, so that isn't settled.", "With r²SCAN+rVV10, VASP also relaxed the states that are stable or nearly so in a larger supercell, of 108 atoms whose images lie 14.0 Å apart, and corrected them likewise. That changed their energies by −0.38 eV at +2. HSE06 wasn't run in that cell, and its energies at those charges are given the same changes.", "As the Fermi level rises through the gap, the defect's charge goes from +2 to +1, then 0. (+2/+1) isn't settled, and came out 1.64 eV above the valence-band top and 0.08 eV below the conduction-band bottom. (+1/0) isn't settled: at a charge of 0, a further electron may well be held like the one before it, but this method can't show by how much. It isn't known whether the defect can turn negative.", "Counting from the valence-band top, the study from r²SCAN+rVV10's energies, in HSE06's gap of 1.67 eV on r²SCAN's structure, has (+2/+1) not settled; (+1/0) not settled. Not all of that study's levels are settled.", "At a charge of +2, its 3 nearest Zr (at first 2.56 Å away) move about 0.35 Å outwards. At a charge of +1, with one unpaired electron and 76% of the atoms' spin on six Zr, its 3 nearest Zr (at first 2.56 Å away) move about 0.35 Å outwards.", "The defect's own relaxation in HSE06 gained 0.01 eV at +2 and 0.02 eV at +1. At a charge of +1 a carrier has a wide orbital, which in so small a cell gains up to 0.11 eV too much by exchange with itself, so it may be bound that much less. At a charge of +1 the hybrid started from a structure that may spread the electron too far in so polar a crystal, so its level may be deeper."]}, "run_times": {"this_property": ["Our DFT code, r²SCAN single point, 2 runs (3 atoms): 5 s (144 k-points) and 6 s (700 k-points) on 4 vCPUs (AMD EPYC).", "Our DFT code, r²SCAN single point with band energies, 3 runs (3 atoms): from 3 s (144 k-points, bands at 41 k-points) to 6 s (144 k-points, bands at 127 k-points) on 4 vCPUs (AMD EPYC), summing to 13 s.", "Our DFT code, HSE06 single point with band energies (3 atoms, 288 k-points, bands at 3 k-points): 21 s on 16 vCPUs (AMD EPYC).", "Our DFT code, r²SCAN DFPT Γ-point phonons, permittivity and Born charges with their ground state (3 atoms, 288 k-points, 288-point k-mesh for the density and further k-points of its own for the field's response): 17 s on 4 vCPUs (AMD EPYC).", "pydefect, finite-size charge corrections, 11 runs: 2 to 3 s each on 4 vCPUs, summing to 25 s.", "Its runs, timed or not, include those on the perfect crystal, and the semilocal search for the defect's structures."]}}